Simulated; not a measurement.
{"formula": "Cr2N", "space_group": "P-31m", "property": "relaxed structure and ground state", "method": {"name": "rev-vdW-DF2", "program": "VASP 6.6.1", "in_general": "The crystal is relaxed with density functional theory in VASP, a plane-wave PAW code, using rev-vdW-DF2, a nonlocal van der Waals functional, with spin. DFT starts from a learned potential's guess (PET-MAD or PET-OMat) where that lies near the starting structure, and from the starting structure too where the guess goes far. A few collinear magnetic orders are tried wherever a moment survives, and the relaxation keeps the starting symmetry unless such an order lowers it. All this is at 0 K, for perfectly ordered crystals, without zero-point energy, spin–orbit coupling or a Hubbard U. VASP gives the energies, forces and stresses, and our own optimiser moves the atoms and the cell, with the stress corrected for the finite cutoff."}, "notes": ["This is the lowest state found from 19 collinear starts."], "values": {"volume_Å3_per_atom": 9.53, "density_g_per_cm3": 6.86, "formation_energy_eV_per_atom": -0.501, "band_gap_eV": 0.0, "magnetic_order": "none"}, "structure": {"cell": {"a": 4.755, "c": 4.378}, "sites": [["Cr", "6k", 0.3262, 0, 0.253], ["N", "1a", 0, 0, 0], ["N", "2d", "1/3", "2/3", 0.5]], "relaxed_in": "rev-vdW-DF2", "starting_structure": "a measured one from the Crystallography Open Database", "before_relaxation": {"space_group": "P-31m", "cell": {"a": 4.811, "c": 4.477}, "sites": [["Cr", "6k", 0.333, 0, 0.2491], ["N", "1a", 0, 0, 0], ["N", "2d", "1/3", "2/3", 0.5]]}}, "measured": ["Measured at an unlisted temperature: a = 4.811 Å and c = 4.477 Å (Cabana et al., Inorganic Chemistry, 2004; COD 4311894). The relaxed volume is 4.5% smaller. In the measured cell, the relaxed fractional coordinates put every atom within 0.04 Å of its measured place."], "notes_on_the_results": {"notes": ["Relaxed Cr₂N: space group P-31m, 9 atoms in the primitive cell, 9.53 Å³ per atom, 6.86 g/cm³", "Neighbours: Cr has 3 N (1 at 1.91 and 2 at 1.93 Å) and 12 Cr at 2.66 to 2.78 Å. N1 has 6 Cr at 1.91 Å [NCr₆ octahedron]. N2 has 6 Cr at 1.93 Å [NCr₆ octahedron].", "Formation energy: −0.501 eV per atom, from antiferromagnetic bcc Cr (space group Im-3m) and N₂ molecules.", "Magnetism: no moments.", "Band gap (rev-vdW-DF2): none, so it is a metal. The density of states at the Fermi level, averaged over about 0.1 eV, is 1.02 per eV per atom."]}, "run_times": {"this_calculation": ["VASP, rev-vdW-DF2 single point, 21 runs (9 atoms): from 39 s (7×7×7 k-mesh, light settings) to 13 min (7×7×7 k-mesh, spin-polarised, light settings) on 16 vCPUs, summing to 69 min.", "VASP, rev-vdW-DF2 single point, 8 runs (18 atoms, spin-polarised): from 4.8 min (150 k-points, light settings) to 16 min (324 k-points) on 32 vCPUs, summing to 65 min.", "The learned potential PET-OMat, finite-difference Hessian to precondition DFT's relaxation, 5 runs: from 8 s to 9 s (both of those: 9 atoms) on 4 vCPUs, summing to 43 s.", "VASP, rev-vdW-DF2 relaxation, 3 runs (9 atoms): from 5.6 min (7×7×7 k-mesh, 6 steps) to 6.2 min (9×9×9 k-mesh, 4 steps) on 16 vCPUs, summing to 18 min.", "VASP, rev-vdW-DF2 relaxation, 2 runs (18 atoms, 144 k-points, spin-polarised): 20 min (8 steps) and 22 min (7 steps) on 32 vCPUs (AMD EPYC).", "VASP, rev-vdW-DF2 single point with band energies (9 atoms, 576 k-points, bands at 176 k-points): 2.0 min on 16 vCPUs (AMD EPYC).", "Together these used 81 vCPU-hours."]}}